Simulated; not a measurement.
{"film": "amorphous In–Ga–Zn oxide (In:Ga:Zn = 4:1:1)", "defect": "one added H", "method": "Plane-wave PAW DFT in VASP 6.6.1, with the potentials In_d, Ga_d_GW, Zn, O and H, at 450 eV, in a periodic amorphous cell of about 72 metal atoms, made self-consistent at the one k-point (¼, ¼, ¼). Each run begins with a rough one in PBEsol, which in a charged cell gives a BRMIX warning, as it starts from neutral atoms. Every run is a single point at a structure that r²SCAN relaxed in our DFT code, in a cell that a learned potential had quenched. A defect's structure is a minimum from a search about one site. It needn't be the lowest there, nor its charge the stable one. The cell has one defect for about 100 O, and a uniform background cancels any charge. Its O are matched to the perfect film's by the least movement, which also names any vacant site, and a distance from the defect is from the nearest of that site and its H. r²SCAN and LAK are meta-GGAs, and HSE06 is a screened hybrid. A quadrupole coupling, as NMR sees it, is C_Q = eQV_zz/h, where V_zz is the largest principal value in size of the electric field gradient at the nucleus, with the atoms at rest and no spin. η is that tensor's asymmetry, from 0 to 1, and near 1 the sign of C_Q means little. Q is 2.85783 for ²H, −25.58 for ¹⁷O, 772 for ¹¹⁵In, 107 for ⁷¹Ga and 122 for ⁶⁷Zn, in mb (Pyykkö, Mol. Phys. 116, 1328, 2018), the last good to 8%. The cores are frozen, so their polarisation is left out. The atoms described are any H, any hydroxyl's O, the nearest metal to any H on metal and, where electrons are trapped, the nearby metal or pair of metals whose spheres gain most s electrons in r²SCAN. Beside an H, those must also match the metals that hold the electrons in our DFT code. If that leaves no O or no metal, the most changed one is added, which is that within 4 Å whose 1s level the defect moves most, up or down. In, Ga and Zn count as bonded to O within 2.65, 2.35 and 2.5 Å, and to H within 2.45, 2.2 and 2.25, and H to O within 1.3.", "film's_making": "The film is modelled by 7 cubic, periodic and stoichiometric cells of 174 atoms, with no surface and no hydrogen of their own. A learned potential cooled each from a melt, at 10 K/ps from 1,900 to 700 K, at no pressure. 1 more of this film's cells was dropped for beginning to crystallise. r²SCAN relaxed the cells to zero pressure, though a cube keeps a shear stress of about 1 GPa, and aged them: it put a vacancy (neutral, and +2) or a proton at each O, or a hydride beside each metal atom, relaxed, undid that and relaxed again, and kept any form that was over 0.04 eV lower with no O–O or metal–metal bond. A wider search can still find lower ones. A sputtered or ALD film isn't made so, and its structure may differ.", "known_errors": "Against PySCF's r²SCAN with all electrons in 11 small molecules, the gradients at In, Ga and Zn were on average 10 to 12% too small with the usual potentials, and 2 to 4% with semicore ones, which free the next s and p shells. With either they were about 4% too small at O, and 3% too large at H. In four cells of amorphous InGaZnO₄, semicore potentials raised In's by 10%, Ga's by 9% and Zn's by 4%. No value here is corrected for that. In five defects' cells with the usual potentials, a cutoff of 600 eV or four k-points moved an element's in r²SCAN by under 1% on average. No larger cell was tried, and no second code has repeated a film.", "lab_check": "Against seven measured couplings of Zn, Ga and O in crystalline oxides and hydroxides, r²SCAN's median miss was 20%, which misses our bar of 15%, LAK's 20% and HSE06's 18%. r²SCAN's were 20 to 26% too small at three Ga, 43% at the one Zn, and up to 17% too large at three O. With semicore potentials, which we tried afterwards, its median miss was 18%. We found none at In or H, or in a film.", "series": "Quadrupole couplings: added H atoms in amorphous In–Ga–Zn oxide (In:Ga:Zn = 4:1:1)", "cell": {"name": "cell 3, site 166", "atoms_with_no_defect": "In48 Ga12 Zn12 O102", "side_Å": 13.18, "film's_density_g/cm³": 6.37}, "charge": "+1", "hydrogen_is": "a hydroxyl", "atoms_within_4_Å_of_the_defect_or_described_below,_by_their_numbers_in_this_cell,_xyz_in_Å": "H 174: 0.00 0.00 0.00; O 77: -0.57 0.42 0.72; O 118: 0.86 -0.85 -1.14; In 34: -0.34 2.65 0.22; Ga 54: -0.68 -1.76 -1.94; In 27: -0.77 -1.00 2.41; O 112: 1.28 -1.32 2.01; In 43: -2.75 0.25 0.07; In 6: 1.67 -2.33 0.16; O 141: -1.99 1.84 -1.09; O 171: -2.35 -1.45 -1.03; O 148: 2.67 1.17 0.53; In 32: 1.71 0.83 2.29; O 166: -0.27 -3.18 -0.67; O 136: 1.09 2.87 -1.21; In 45: 2.28 -0.09 -2.41; O 170: -0.85 -0.42 -3.26; O 172: 0.54 2.85 2.09; O 154: -2.90 -0.56 2.08; O 72: 0.12 0.56 3.73; Zn 69: -2.17 -3.24 0.20", "nuclei": [{"nucleus": "²H of atom 174", "is": "a hydroxyl's H", "neighbours_(and_how_many_O_each_metal_has)": "nearest O at 1.007 and 1.66 Å; its O has In at 2.22 Å (6 O), In at 2.28 Å (5 O), In at 2.30 Å (5 O)", "C_Q_MHz": {"r²SCAN": 0.178, "LAK": 0.175, "HSE06": 0.178}, "η": {"r²SCAN": 0.04, "LAK": 0.04, "HSE06": 0.04}}, {"nucleus": "¹⁷O of atom 77", "is": "a hydroxyl's O", "neighbours_(and_how_many_O_each_metal_has)": "In at 2.22 Å (6 O), In at 2.28 Å (5 O), In at 2.30 Å (5 O); H at 1.007 Å", "from_the_defect_Å": 1.01, "in_the_perfect_film": "In at 2.08 Å (6 O), In at 2.12 Å (5 O), In at 2.13 Å (5 O)", "moved_from_there_Å": 0.33, "in_the_perfect_film_in_r²SCAN": {"C_Q_MHz": 5.4, "η": 0.61}, "C_Q_MHz": {"r²SCAN": -4.1, "LAK": -4.42, "HSE06": -4.07}, "η": {"r²SCAN": 0.73, "LAK": 0.66, "HSE06": 0.74}}, {"nucleus": "¹¹⁵In of atom 43", "is": "the most changed metal within 4 Å", "neighbours": "O at 2.03, 2.06, 2.11, 2.18 and 2.28 Å; nearest metal Ga at 3.30 Å", "from_the_defect_Å": 2.76, "in_the_perfect_film": "O at 2.06, 2.09, 2.12, 2.13 and 2.22 Å; nearest metal In at 3.19 Å", "moved_from_there_Å": 0.09, "in_the_perfect_film_in_r²SCAN": {"C_Q_MHz": -157, "η": 0.48}, "C_Q_MHz": {"r²SCAN": 209, "LAK": 206, "HSE06": 218}, "η": {"r²SCAN": 0.67, "LAK": 0.68, "HSE06": 0.7}}], "other_atoms_within_4_Å": {"columns": "the atom (and its neighbours), its distance from the defect in Å, C_Q in MHz in the perfect film in r²SCAN, the same here in r²SCAN, LAK and HSE06, and η here in r²SCAN", "rows": ["O 118 (In2Ga) 1.66 4.90 2.84 2.57 3.06 0.89", "In 34 (5 O) 2.68 -117 192 190 203 0.58", "Ga 54 (5 O) 2.70 11.2 -15.6 -15.7 -16.1 0.63", "In 27 (6 O) 2.72 317 218 215 227 0.81", "O 112 (In3Zn) 2.72 1.05 1.10 1.05 1.23 0.17", "In 6 (6 O) 2.87 204 167 165 172 0.40", "O 141 (In4) 2.92 1.52 1.11 1.03 1.19 0.23", "O 171 (In2GaZn) 2.94 3.04 3.19 2.97 3.39 0.79", "O 148 (InZn2) 2.97 -4.03 -4.03 -3.83 -4.24 0.92", "In 32 (5 O) 2.98 -290 -288 -286 -306 0.73", "O 166 (In2GaZn) 3.26 1.67 1.82 1.71 1.93 0.66", "O 136 (InGaZn) 3.30 5.73 5.52 5.04 5.76 0.49", "In 45 (5 O) 3.32 -380 -331 -329 -349 0.63", "O 170 (In2Ga2) 3.40 2.58 2.84 2.65 2.96 0.25", "O 172 (In3Zn) 3.57 -0.93 -1.77 -1.57 -1.93 0.13", "O 154 (In3Ga) 3.62 -1.92 -1.89 -1.83 -1.97 0.44", "O 72 (In4Zn) 3.77 0.86 0.75 0.69 0.88 0.42", "Zn 69 (5 O) 3.91 26.3 26.4 27.2 26.7 0.33"]}, "run_times": ["r²SCAN ground state, with core levels and field gradients, in VASP, 2 runs (174 to 175 atoms): 535 to 561 s each on 16 vCPUs (AMD EPYC, Intel Xeon).", "LAK ground state, with core levels and field gradients, in VASP (175 atoms): 736 s on 16 vCPUs (Intel Xeon).", "HSE06 ground state, with core levels and field gradients, in VASP (175 atoms): 3,800 s on 16 vCPUs (Intel Xeon)."]}